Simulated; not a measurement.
{"material": "P6₃/mmc Zn(0001) on Fm-3m LaSe(100)", "family": "joints between two conductors", "design": {"substrate": "LaSe", "film": "Zn", "fit": 1}, "method": "One abrupt interface between two stoichiometric slabs in vacuum, at 0 K, with the film strained to the substrate. Indices are on the axes of each space group's standard setting. Each crystal was relaxed beforehand in r²SCAN+rVV10 in VASP. The learned potential PET-MAD ranked its faces and endings, and with D3 chose the arrangement, and but for magnetic metals and some other magnets set the film's thinning and inner displacements and each slab's far face, which DFT holds as they are. r²SCAN+rVV10 in our DFT code (PAW, 480 eV, dipole correction) relaxed up to 6 Å on each side of the interface, and the same atoms of each slab alone, for up to three pairs of endings. The values are those of the pair with the highest work of separation less the cost of its two cuts, which is the potential's less what the bare slabs gain in DFT.", "check_against_measurements": {"summary": "The works were compared with published values for 30 pairs. The 6 pairs of solid elements, whose values rest on estimated surface energies, were 0.27 J/m² off (root mean square), but the 24 of a metal on a carbide, nitride or boride, mostly measured as liquid drops and then raised by 28% (the median by which the solid metals' calculated surface energies exceed their liquids' measured surface tensions), were 1.3 J/m² too high on average, and their differences hardly beat predicting none (1.15 against 1.26 J/m²). The work functions of 41 faces, nearly all of elements, were 0.31 eV off, and 0.11 eV too low on average. Works between other compounds, and the distance, are unchecked. About a fifth of the library was added after this comparison: most of its magnets, ordered alloys and semimetals, every crystal of over 24 atoms, and those with Pr, Nd or a noble gas.", "properties": {"work of separation": {"bar": "missed, with an error in a change of 1.18 J/m², against a bar of 0.45 and 1.44 for predicting no change", "least_change_taken_as_resolved": "1.45 J/m²"}, "contact potential": {"bar": "missed, with an error in a change of 0.41 eV, against a bar of 0.30 and 0.82 for predicting no change", "least_change_taken_as_resolved": "0.45 eV"}}}, "warnings": ["Nothing tests how far the two crystals would react in time, or whether this interface could be grown. Other faces, endings or oxygen contents can give very different values."], "substrate": {"formula": "LaSe", "space_group": "Fm-3m", "lattice_lengths_A": [6.083, 6.083, 6.083], "face": "(100)", "cells_in_the_ending": 1, "outer_planes_before_relaxing": "LaSe, LaSe at 3.0 Å", "on_the_relaxed_bare_face": "each element's outermost atom lies at a depth of 0.0 Å for Se and 0.3 Å for La", "bare_work_function_eV": 2.33}, "film": {"formula": "Zn", "space_group": "P6_3/mmc", "lattice_lengths_A": [2.628, 2.628, 4.727], "face": "(0001)", "cells_in_the_ending": 1, "outer_planes_before_relaxing": "Zn, Zn at 2.4 Å", "note": "The lattice lengths are the unstrained crystal's, and the bare levels the strained film's.", "bare_work_function_eV": 4.37}, "fit": "15 cells of Zn(0001) on 5 of LaSe(100), with [25-70] along [01-3], in 92.5 Å² and 115 atoms; the film is strained by +3.5% and −0.4% in the plane and −3.7% along its normal", "values": {"work_of_separation_J_per_m2": 1.22, "shortest_distance_across_A": 2.78, "contact_potential_eV": 2.04}, "standard_errors": {}, "definitions": {"work_of_separation_J_per_m2": "The energy to part the interface into two relaxed slabs, with the film still strained.", "shortest_distance_across_A": "The shortest distance between an atom of the substrate and one of the film.", "contact_potential_eV": "The film's work function less the substrate's, on the bare faces that join."}, "search": ["the learned potential PET-MAD, with D3's dispersion, relaxed 32 placings, and has a work of separation of 1.32 J/m² for this one", "LaSe ends, before relaxing and in one cell of its face, in LaSe, LaSe at 3.0 Å", "Zn ends, before relaxing and in one cell of its face, in Zn, Zn at 2.4 Å"], "other_endings": [], "bonding": "shortest distance across 2.78 Å (Zn–Se, the film's atom first); contacts within 1.17 times their covalent radii and 0.7 Å of both atoms' shortest: Zn–Se 1.1 per nm² at 2.78 Å, Zn–La 18.4 per nm² at 3.05–3.77 Å", "structure": {"cell_A": [[4.302, 8.603, 0.0], [-8.603, 4.302, 0.0], [0.0, 0.0, 34.56]], "symbols": "La Se La Se La Se La Se La Se La Se La Se La Se La Se La Se La Se La Se La Se La Se La Se La Se La Se La Se La Se La Se Zn Zn Zn Zn Zn Zn Zn Zn Zn Zn Zn Zn Zn Zn Zn Zn Zn Zn Zn Zn Zn Zn Zn Zn Zn Zn Zn Zn Zn Zn Zn Zn Zn Zn Zn Zn Zn Zn Zn Zn Zn Zn Zn Zn Zn Zn Zn Zn Zn Zn Zn Zn Zn Zn Zn Zn Zn Zn Zn Zn Zn Zn Zn Zn Zn Zn Zn Zn Zn Zn Zn Zn Zn Zn Zn", "substrate_atoms": 40, "positions_from_the_learned_potential_A": [[-2.15, 6.46, 6.83], [-4.3, 4.31, 6.54], [-4.3, 4.3, 9.69], [-2.15, 6.46, 9.73], [-2.15, 6.45, 12.7], [-4.3, 4.3, 12.86], [-4.3, 4.29, 16.23], [-2.17, 6.46, 15.65], [-2.15, 10.76, 6.83], [-4.3, 8.61, 6.54], [-4.3, 8.61, 9.69], [-2.15, 10.76, 9.73], [-2.15, 10.75, 12.7], [-4.3, 8.61, 12.86], [-4.3, 8.61, 16.21], [-2.15, 10.76, 15.67], [-6.45, 6.46, 6.83], [-0.0, 0.01, 6.54], [-0.0, 0.0, 9.69], [-6.45, 6.46, 9.73], [-6.45, 6.45, 12.7], [-8.6, 4.3, 12.86], [4.29, 8.6, 16.15], [-6.45, 6.45, 15.66], [2.15, 6.46, 6.83], [-0.0, 4.31, 6.54], [-0.0, 4.3, 9.69], [2.15, 6.46, 9.73], [2.15, 6.45, 12.69], [0.0, 4.3, 12.86], [-0.0, 4.31, 16.15], [2.16, 6.44, 15.64], [-2.15, 2.16, 6.83], [-0.0, 8.61, 6.54], [-0.0, 8.61, 9.69], [-2.15, 2.15, 9.73], [-2.15, 2.15, 12.69], [-0.0, 8.6, 12.86], [0.01, 8.59, 16.14], [-2.15, 2.15, 15.64], [-0.4, 5.68, 28.02], [1.04, 6.15, 25.7], [-0.39, 5.68, 23.46], [1.04, 6.15, 21.2], [-0.37, 5.78, 18.95], [2.18, 5.1, 28.02], [-4.99, 9.88, 25.7], [2.19, 5.1, 23.46], [-5.0, 9.88, 21.26], [2.16, 5.03, 18.86], [-3.84, 8.83, 28.02], [-2.41, 9.31, 25.7], [-3.83, 8.83, 23.46], [-2.39, 9.33, 21.26], [-3.83, 8.85, 19.18], [-2.12, 3.67, 28.02], [-0.68, 4.15, 25.7], [-2.11, 3.67, 23.46], [-0.68, 4.16, 21.23], [-2.09, 3.76, 18.85], [0.46, 3.1, 28.02], [-6.71, 7.87, 25.7], [0.47, 3.09, 23.46], [-6.7, 7.86, 21.22], [0.45, 3.03, 19.03], [-5.56, 6.83, 28.02], [-4.13, 7.3, 25.7], [-5.55, 6.82, 23.46], [-4.13, 7.28, 21.27], [-5.52, 6.79, 18.84], [-2.98, 6.25, 28.02], [-1.55, 6.73, 25.7], [-2.97, 6.25, 23.46], [-1.56, 6.73, 21.16], [-2.96, 6.28, 18.74], [0.46, 10.27, 28.02], [-2.41, 2.14, 25.7], [0.47, 10.26, 23.46], [-2.4, 2.17, 21.12], [0.45, 10.36, 18.89], [-1.26, 1.09, 28.02], [0.18, 1.56, 25.7], [-1.25, 1.09, 23.46], [0.16, 1.55, 21.27], [-1.27, 1.09, 18.93], [-7.28, 4.82, 28.02], [-5.85, 5.29, 25.7], [-7.27, 4.82, 23.46], [-5.86, 5.31, 21.25], [-7.26, 4.77, 19.01], [-4.7, 4.24, 28.02], [-3.27, 4.72, 25.7], [-4.69, 4.24, 23.46], [-3.25, 4.74, 21.27], [-4.72, 4.25, 19.19], [1.32, 7.69, 28.02], [2.76, 8.16, 25.7], [1.33, 7.68, 23.46], [2.77, 8.16, 21.25], [1.36, 7.73, 18.97], [-4.7, 11.41, 28.02], [-3.27, 11.89, 25.7], [-4.69, 11.41, 23.46], [-3.25, 11.86, 21.22], [-4.68, 11.34, 18.98], [-2.12, 10.84, 28.02], [-4.99, 2.71, 25.7], [-2.11, 10.84, 23.46], [-4.99, 2.69, 21.26], [-2.12, 10.84, 18.48], [-1.26, 8.26, 28.02], [0.18, 8.73, 25.7], [-1.25, 8.26, 23.46], [0.18, 8.75, 21.25], [-1.28, 8.34, 19.02]], "relaxed_positions_A": [[-2.15, 6.46, 6.83], [-4.3, 4.31, 6.54], [-4.3, 4.3, 9.69], [-2.15, 6.46, 9.73], [-2.16, 6.45, 12.71], [-4.31, 4.3, 12.86], [-4.29, 4.29, 16.16], [-2.17, 6.46, 15.68], [-2.15, 10.76, 6.83], [-4.3, 8.61, 6.54], [-4.3, 8.61, 9.69], [-2.15, 10.76, 9.73], [-2.15, 10.75, 12.7], [-4.3, 8.61, 12.86], [-4.31, 8.61, 16.16], [-2.16, 10.76, 15.69], [-6.45, 6.46, 6.83], [-0.0, 0.01, 6.54], [-0.0, 0.0, 9.69], [-6.45, 6.46, 9.73], [-6.45, 6.46, 12.71], [-8.6, 4.3, 12.85], [4.28, 8.61, 16.07], [-6.44, 6.45, 15.68], [2.15, 6.46, 6.83], [-0.0, 4.31, 6.54], [-0.0, 4.3, 9.69], [2.15, 6.46, 9.73], [2.15, 6.46, 12.71], [-0.0, 4.3, 12.84], [-0.01, 4.31, 16.06], [2.15, 6.44, 15.67], [-2.15, 2.16, 6.83], [-0.0, 8.61, 6.54], [-0.0, 8.61, 9.69], [-2.15, 2.15, 9.73], [-2.15, 2.15, 12.71], [-0.01, 8.6, 12.84], [0.01, 8.6, 16.05], [-2.15, 2.15, 15.66], [-0.4, 5.69, 28.03], [1.03, 6.16, 25.7], [-0.39, 5.68, 23.46], [1.05, 6.17, 21.21], [-0.4, 5.78, 18.96], [2.18, 5.11, 28.03], [-4.99, 9.89, 25.7], [2.19, 5.11, 23.46], [-5.0, 9.9, 21.27], [2.16, 5.03, 18.86], [-3.84, 8.84, 28.03], [-2.41, 9.32, 25.7], [-3.84, 8.84, 23.46], [-2.39, 9.34, 21.28], [-3.84, 8.83, 19.18], [-2.12, 3.68, 28.03], [-0.69, 4.15, 25.7], [-2.11, 3.68, 23.46], [-0.68, 4.17, 21.22], [-2.1, 3.75, 18.83], [0.46, 3.11, 28.03], [-6.71, 7.88, 25.7], [0.47, 3.1, 23.46], [-6.7, 7.88, 21.22], [0.46, 3.02, 19.01], [-5.56, 6.83, 28.03], [-4.13, 7.31, 25.7], [-5.56, 6.83, 23.46], [-4.13, 7.28, 21.27], [-5.53, 6.79, 18.88], [-2.98, 6.26, 28.03], [-1.55, 6.74, 25.7], [-2.98, 6.26, 23.46], [-1.55, 6.75, 21.19], [-2.99, 6.28, 18.81], [0.46, 10.28, 28.03], [-2.41, 2.15, 25.7], [0.47, 10.27, 23.46], [-2.4, 2.17, 21.15], [0.43, 10.34, 18.89], [-1.26, 1.1, 28.03], [0.17, 1.57, 25.7], [-1.25, 1.1, 23.46], [0.17, 1.56, 21.26], [-1.29, 1.1, 18.93], [-7.29, 4.83, 28.03], [-5.85, 5.3, 25.7], [-7.28, 4.82, 23.46], [-5.86, 5.3, 21.27], [-7.26, 4.75, 19.01], [-4.7, 4.25, 28.03], [-3.27, 4.73, 25.7], [-4.7, 4.25, 23.46], [-3.24, 4.74, 21.26], [-4.72, 4.24, 19.18], [1.32, 7.69, 28.03], [2.75, 8.17, 25.7], [1.33, 7.69, 23.46], [2.76, 8.18, 21.24], [1.36, 7.7, 18.91], [-4.7, 11.42, 28.03], [-3.27, 11.9, 25.7], [-4.7, 11.42, 23.46], [-3.25, 11.87, 21.23], [-4.67, 11.32, 18.96], [-2.12, 10.85, 28.03], [-4.99, 2.72, 25.7], [-2.11, 10.85, 23.46], [-4.99, 2.7, 21.26], [-2.12, 10.84, 18.47], [-1.26, 8.27, 28.03], [0.17, 8.74, 25.7], [-1.25, 8.27, 23.46], [0.19, 8.76, 21.21], [-1.3, 8.33, 18.99]], "largest_force_eV_per_A": 0.028}, "run_times": ["structure search with the learned potential PET-MAD and D3 (115 atoms): 101 s on 16 vCPUs (AMD EPYC).", "r²SCAN+rVV10 relaxation of a slab in our DFT code, 3 runs (40 to 115 atoms): 36 to 198 s each on 16 vCPUs (AMD EPYC, Intel Xeon).", "r²SCAN+rVV10 single point of a slab in our DFT code, 3 runs (40 to 115 atoms): 29 to 322 s each on 16 vCPUs (Intel Xeon)."]}